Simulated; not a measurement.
{"formula": "Ba2TbNbO6", "space_group": "I4/m", "property": "relaxed structure and ground state", "method": {"name": "RPBE", "program": "our DFT code", "in_general": "The crystal is relaxed with density functional theory in our DFT code, a plane-wave PAW code, using RPBE, a GGA functional, with spin. DFT starts from a learned potential's guess (PET-MAD or PET-OMat) where that lies near the starting structure, and from the starting structure too where the guess goes far. A few collinear magnetic orders are tried wherever a moment survives, and the relaxation keeps the starting symmetry unless such an order lowers it. All this is at 0 K, for perfectly ordered crystals, without zero-point energy, spin–orbit coupling, a Hubbard U or long-range dispersion forces.", "caveats": ["Holding 4f in the core can leave false steps in formation energy against La and Lu, which keep it in the valence. We haven't measured them in RPBE. A frozen 4f shell overstates the lanthanides' contraction. In our r²SCAN tests against measured cells, insulators' volumes were typically 2% too large with Pr or Nd and 1 to 2% too small with Dy to Tm, against 0.5% too large with Y, La or Lu.", "Tb's filled 4f level can really lie above the anions' bands, and narrow the gap greatly. Tb₂O₃'s measured optical gap is 3.8 eV (quoted by Gillen et al., arXiv:1208.0503), while in our test HSE06 gave 5.1 with that shell frozen.", "Our PAW files hold the 4f electrons of Tb in the core, as those of a trivalent ion, so its 4f moments and levels are left out unless a method treats that shell by name."]}, "notes": ["Tb is calculated as trivalent, with its 4f electrons held in the core, so their moment and levels are left out. Its PAW file is pslibrary's, regenerated by Quantum ESPRESSO 7.5's atomic code with an added f projector that was set by agreement with VASP.", "Holding 4f in the core can leave false steps in formation energy against La and Lu, which keep it in the valence. We haven't measured them in RPBE. A frozen 4f shell overstates the lanthanides' contraction. In our r²SCAN tests against measured cells, insulators' volumes were typically 2% too large with Pr or Nd and 1 to 2% too small with Dy to Tm, against 0.5% too large with Y, La or Lu. Tb's filled 4f level can really lie above the anions' bands, and narrow the gap greatly. Tb₂O₃'s measured optical gap is 3.8 eV (quoted by Gillen et al., arXiv:1208.0503), while in our test HSE06 gave 5.1 with that shell frozen."], "structure": {"cell": {"a": 6.066, "c": 8.641}, "sites": [["Ba", "4d", 0, 0.5, 0.25], ["Tb", "2a", 0, 0, 0], ["Nb", "2b", 0, 0, 0.5], ["O", "4e", 0, 0, 0.2655], ["O", "8h", 0.2335, 0.2985, 0]], "relaxed_in": "RPBE", "starting_structure": "a measured one from the Crystallography Open Database", "before_relaxation": {"space_group": "I4/m", "cell": {"a": 5.984, "c": 8.482}, "sites": [["Ba", "4d", 0, 0.5, 0.25], ["Tb", "2a", 0, 0, 0], ["Nb", "2b", 0, 0, 0.5], ["O", "4e", 0, 0, 0.271], ["O", "8h", 0.242, 0.292, 0]]}}, "values": {"volume_Å3_per_atom": 15.9, "density_g_per_cm3": 6.5, "formation_energy_eV_per_atom": -2.904, "band_gap_eV": 3.09, "least_direct_gap_eV": 3.09, "magnetic_order_without_4f_moments": "none"}, "measured": ["Measured at an unlisted temperature: a = 5.984 Å and c = 8.482 Å (Fu and IJdo, Journal of Solid State Chemistry 179, 1022, 2006; COD 1528501). The relaxed volume is 4.7% larger. In the measured cell, the relaxed fractional coordinates put every atom within 0.07 Å of its measured place."], "notes_on_the_results": {"notes": ["Relaxed Ba₂TbNbO₆: space group I4/m, 10 atoms in the primitive cell, 15.90 Å³ per atom, 6.50 g/cm³", "Neighbours: Ba has 12 O (4 at 2.86, 4 at 3.04 and 4 at 3.25 Å) [BaO₁₂ cuboctahedron]. Tb has 6 O (2 at 2.29 and 4 at 2.30 Å) [TbO₆ octahedron]. Nb has 6 O at 2.03 Å [NbO₆ octahedron]. O1 has 1 Nb at 2.03 Å, 1 Tb at 2.29 Å and 4 Ba at 3.04 Å. O2 has 1 Nb at 2.03 Å, 1 Tb at 2.30 Å and 4 Ba (2 at 2.86 and 2 at 3.25 Å). The shortest Ba–Tb distance is 3.72 Å and Ba–Nb 3.72 Å.", "Formation energy: −2.904 eV per atom, from bcc Ba (space group Im-3m), hcp Tb (space group P6_3/mmc), bcc Nb (space group Im-3m) and O₂ molecules.", "Magnetism: no moments survive from a start with parallel spins. Tb's 4f moment is left out, since its 4f electrons are held in the core.", "Band gap (RPBE): 3.09 eV, direct, at the zone-boundary point k = (0.5, 0.5, 0). The valence bands are as high at the zone-boundary point k = (0, 0, 1), to within 0.01 eV. Here k is in the reciprocal axes of the conventional cell."]}, "run_times": {"this_calculation": ["Our DFT code, RPBE single point, 2 runs (10 atoms): 6 s (6×6×6 k-mesh) and 7 s (4×4×4 k-mesh, spin-polarised) on 4 vCPUs (AMD EPYC).", "Our DFT code, RPBE relaxation (10 atoms, 4×4×4 k-mesh, 6 steps): 16 s on 4 vCPUs (AMD EPYC).", "Our DFT code, RPBE single point with band energies, 2 runs (10 atoms, 4×4×4 k-mesh): 5 s (bands at 35 k-points) and 7 s (bands at 75 k-points) on 4 vCPUs (AMD EPYC).", "Together these used 2.7 vCPU-minutes."]}}